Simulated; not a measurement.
{"formula": "PdV4Se8", "space_group": "F-43m", "property": "magnetic moments under pressure", "method": {"name": "r²SCAN, from cells of slightly less and more volume with the shape and atoms relaxed, at 0 K", "program": "dft", "known_error": "In our tests of r²SCAN on three strongly magnetic metals, the net moment's fall with pressure was within 12% of the measured one in two of them, but three times too small in YFe₂, and in 29 crystals whose d ln m/d ln V was 1 or more, another meta-GGA found no magnetic order in half, and typically differed by a factor of two in the rest."}, "notes": ["The remaining notes are on the crystal's structure and ground state.", "Without a U, r²SCAN can turn an insulating sulfide or selenide with moments into a metal, as r²SCAN did GaV₄S₈ in our tests, though most such metals had no gap in HSE06 either.", "r²SCAN can give a metal moments that are too large, or that the real one lacks, and can choose the wrong order."], "caution": "Some of these results are doubtful; see the notes after them.", "values": {"log_moment_slope_with_log_volume": 0.84, "hydrostatic_bulk_modulus_GPa": 63.9}, "structure": {"cell": {"a": 10.269}, "sites": [["Pd", "4a", 0, 0, 0], ["V", "16e", 0.3905, 0.3905, 0.3905], ["Se", "16e", 0.1381, 0.1381, 0.1381], ["Se", "16e", 0.6281, 0.6281, 0.6281]], "relaxed_in": "r²SCAN", "starting_structure": "a calculated one from the Alexandria database"}, "ground_state": {"method": "r²SCAN", "program": "dft", "energy_above_hull_meV_per_atom": 60, "magnetic_order": "ferromagnetic"}, "notes_on_the_results": {"notes": ["With 2% less and more volume (steps of 0.02 in ln V), and the shape and atoms relaxed, in the same magnetic order, the pressure changes by +1.33 and −1.22 GPa, which is a bulk modulus of 63.9 GPa.", "The integral of the spin density's size, which is 0.70 μB per atom, changes by −1.74% when squeezed and by +1.61% when stretched, so d ln m/d ln V is 0.84. The net moment changes by −0.135 and +0.113 μB per formula unit.", "In this method a strain lowers the structure's energy, so it is mechanically unstable, and these results are for it with its symmetry kept."]}, "run_times": {"this_property": ["r²SCAN relaxation in a fixed cell, 3 runs (13 atoms, 7×7×7 k-mesh, spin-polarised): from 12 s (1 step) to 84 s (4 steps) on 16 vCPUs, summing to 2.0 min."]}}